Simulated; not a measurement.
{"formula": "Na3Tl2AcO6", "space_group": "C2/m", "property": "effective masses", "method": {"name": "r²SCAN without spin–orbit coupling or phonons, as the bare bands' conductivity masses, averaged over each edge's carriers at 300 K", "program": "The DFT code and BoltzTraP2 26.3.1"}, "notes": ["A carrier's mass is the harmonic mean over directions.", "The distance to the next band is the least at one k-point, among the states within 0.1 eV of the edge.", "Spin–orbit coupling on its heavy atoms can change the masses markedly.", "Values are capped at 50 mₑ. A heavier mass is only rough, and the interpolation's noise can make it far too light.", "Coordinates of k are in the reciprocal axes of the conventional cell.", "The remaining notes are on the crystal's structure and ground state.", "With spin–orbit coupling a gap in r²SCAN is usually too narrow, so it needn't be nearer the real one than the gap without."], "caution": "Some of these results are doubtful; see the notes after them.", "structure": {"cell": {"a": 15.124, "b": 3.52, "c": 6.874, "beta": 102.91}, "sites": [["Na", "2a", 0, 0, 0], ["Na", "4i", 0.3246, 0, 0.6731], ["Tl", "4i", 0.3313, 0, 0.1592], ["Ac", "2c", 0, 0, 0.5], ["O", "4i", 0.1688, 0, 0.6097], ["O", "4i", 0.1756, 0, 0.0677], ["O", "4i", 0.4898, 0, 0.2414]], "relaxed_in": "r²SCAN", "starting_structure": "a calculated one from the Alexandria database"}, "values": {"electron_mass_mₑ": 0.31, "electron_masses_by_direction_mₑ": {"at 22° from [10−1]": 0.36, "across that direction": 0.29}, "electron_density_of_states_mass_mₑ": 0.3, "effective_density_of_conduction_states_at_300_K_per_cm3": 4.2e+18, "conduction_bottom_at": "Γ", "distance_to_the_next_conduction_band_eV": 2.12, "hole_mass_mₑ": 1.7, "hole_masses_by_direction_mₑ": {"along c": 1.1, "along b": 1.2, "normal to the bc plane": "over 50"}, "hole_density_of_states_mass_mₑ": 3.4, "effective_density_of_valence_states_at_300_K_per_cm3": 1.6e+20, "valence_top_at": "zone-boundary point k = (0.5, 0.5, −0.5)", "distance_to_the_next_valence_band_eV": 0.17}, "ground_state": {"method": "r²SCAN", "program": "dft", "energy_above_hull_meV_per_atom": 68, "magnetic_order": "none"}, "notes_on_the_results": {"notes": ["Holes, whose edge lies at the zone-boundary point k = (0.5, 0.5, −0.5): 1.09 mₑ along c, 1.24 along b and 83 normal to the bc plane, with a harmonic mean of 1.73. Their density-of-states mass, with all bands and valleys, is 3.39 mₑ. At the edge's own wavevector, the next band lies 0.32 eV lower. Among the states within 0.1 eV of the edge, that vertical distance falls to about 0.17 eV.", "The gap of these bands, 0.93 eV, is well under HSE06's with spin–orbit coupling, 1.68, so a light band's mass is probably too light.", "The remaining notes are on the crystal's structure and ground state.", "At its size, the gap in r²SCAN is typically 20 to 40% too narrow, by our tests, and can be under half the real one."], "on_the_method": {"known_error": "These bands' gap is far from HSE06's, which our tests don't cover, and a light band's mass can then be off by a factor of two or more."}}, "run_times": {"this_property": ["r²SCAN single point with band energies, 5 runs (12 atoms, 144 k-points): from 13 s (bands at 82 k-points) to 25 s (bands at 320 k-points) on 16 vCPUs (Intel Xeon), summing to 1.8 min.", "BoltzTraP2, band interpolation and Boltzmann transport (12 atoms, 4 bands, 599 irreducible k-points): 7 s on 4 vCPUs (Intel Xeon).", "Together these used 28 vCPU-minutes."]}}